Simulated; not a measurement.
{"material": "amorphous Al₀.₅Ti₀.₅O₁.₅N₀.₁₇ on 3C-SiC", "family": "amorphous insulators on silicon, germanium and other cubic channels", "design": {"channel": "3C-SiC", "host": "Ti", "guest": "Al", "share": 0.5, "nitrogen": 0.1}, "what": "one periodic stack of amorphous Al₀.₅Ti₀.₅O₁.₅N₀.₁₇ and 3C-SiC(001), with two interfaces", "formula": "Al17Ti17C60N7O69Si70", "method": "A stack is periodic, with two abrupt interfaces on 3C-SiC(001), and has no native oxide, interlayer, hydrogen or fixed charge. Both of the channel's faces end in Si. The insulator has just enough extra anions to take the electrons of the faces' cut bonds. The insulator was melted and quenched between the faces by the learned potential PET-MAD, with every mass set to 25 u, under restraints that keep the channel whole, its back bonds free of anions, the anions apart and the film unpolarised. Then r²SCAN relaxed it for up to about eight steps at one k-point, with the channel's inner planes held, and lined up the two sides by the potentials at their atoms. The insulator's edges are medians over 6 cells of the glass alone, which PET-MAD quenched and r²SCAN relaxed. They are from PBE0 with 1/ε∞ of exact exchange, in one snapshot of PET-MAD's zero-point and 300 K vibrations. The channel's edges are HSE06's at r²SCAN's lattice, with the valence edge raised as spin–orbit coupling raises r²SCAN's. The code is our DFT code, but for the channel's lattice and spin–orbit shift and the glass's ε∞, which are VASP's.", "check_against_measurements": {"summary": "This method failed its check, against internal photoemission from one group on 12 channels and photoemission from seven groups on silicon. Between channels, a change in the insulator's conduction edge over the channel's valence edge was 0.68 eV off (root mean square), where 0.5 was allowed and predicting no change gives 0.70. A change of insulator was 0.69 eV off for electrons, against 0.64, and 0.87 for holes, against 0.92. Without silica, both were about twice as far off as predicting no change. Against internal photoemission, the conduction edges of insulators other than silica lay 0.5 eV too low on silicon, on average, and 0.5 eV too high on germanium. Barriers for holes were 0.7 eV too high on average, and Al₂O₃'s and HfO₂'s on silicon 0.9 to 2.3 eV too high. Nine of the alloy channels weren't compared, SiGe among them. The channel's gap, which the barrier for electrons subtracts, is unchecked, as are the density, the permittivity and the bonds.", "properties": {}}, "caveats": ["The potential feels no long-range field, and it sets where the ions near the interface end up, and so the interface's dipole. Melting eight pairs again in r²SCAN moved their mean barriers by up to 0.7 eV, and the standard errors leave that out.", "A stack has a gap if r²SCAN gives it over 0.3 eV at its one k-point. The others are averaged in, and the mean is unsound if they are the majority.", "By our own rule, a cell is partly crystallised if its cations' strongest Bragg peak is over half a perfect crystal's. Glassy ones have 0.15 to 0.4 of it, and some lie between.", "The hybrid's gaps of these glasses can miss those of real films by about 2 eV either way. Silica's is 9.9 eV against a measured 8.9 (Afanas'ev and Stesmans, 2000)."], "this_stack": {"electron_barrier_ev": 1.131, "hole_barrier_ev": 1.52, "r2scan_gap_at_one_k_point_ev": 1.947}, "mean_of_all_stacks": {"electron_barrier_ev": 0.93, "hole_barrier_ev": 1.72, "percent_with_a_gap": 100.0}, "partly_crystallised": false, "strongest_bragg_peak_of_the_cations": 0.315, "mean_atom_of_the_channel_faces": {"bonds_to_insulator_anions": 2.0, "bonds_to_insulator_cations": 0.0, "bonds_along_the_face": 0.0, "share_with_under_four_bonds": 0.0}, "largest_force_left_ev_angstrom": 0.085, "quench_ps": 13.8, "structure_from_learned_potential": {"lattice_angstrom": [[8.708, 4.354, 0.0], [-4.354, 8.708, 0.0], [0.0, 0.0, 29.746]], "sites_fractional": [["Si", 0.0137, 0.0042, 0.4363], ["Si", 0.2979, 0.0995, 0.4369], ["Si", 0.2274, 0.4133, 0.4406], ["Si", 0.511, 0.5072, 0.4362], ["Si", 0.366, 0.7901, 0.4362], ["Si", 0.7218, 0.9136, 0.4456], ["Si", 0.5807, 0.1984, 0.4364], ["Si", 0.873, 0.2838, 0.4444], ["Si", 0.7971, 0.6021, 0.4406], ["Si", 0.0866, 0.6949, 0.4363], ["C", 0.2507, 0.2548, 0.4033], ["C", 0.3426, 0.9485, 0.401], ["C", 0.4456, 0.6519, 0.4009], ["C", 0.5486, 0.3515, 0.4006], ["C", 0.6477, 0.047, 0.4046], ["C", 0.7479, 0.7561, 0.4059], ["C", 0.8487, 0.4453, 0.4065], ["C", 0.9486, 0.1541, 0.4036], ["C", 0.0488, 0.8499, 0.4009], ["C", 0.1505, 0.5478, 0.402], ["Si", 0.0994, 0.2048, 0.3667], ["Si", 0.197, 0.8994, 0.3643], ["Si", 0.2981, 0.5991, 0.3647], ["Si", 0.3989, 0.3011, 0.3651], ["Si", 0.4985, 0.996, 0.3665], ["Si", 0.5989, 0.7043, 0.367], ["Si", 0.7011, 0.3991, 0.3661], ["Si", 0.7985, 0.0996, 0.3663], ["Si", 0.897, 0.8011, 0.3661], ["Si", 0.9991, 0.4955, 0.3673], ["C", 0.15, 0.05, 0.3293], ["C", 0.45, 0.15, 0.3293], ["C", 0.35, 0.45, 0.3293], ["C", 0.65, 0.55, 0.3293], ["C", 0.55, 0.85, 0.3293], ["C", 0.85, 0.95, 0.3293], ["C", 0.75, 0.25, 0.3293], ["C", 0.05, 0.35, 0.3293], ["C", 0.95, 0.65, 0.3293], ["C", 0.25, 0.75, 0.3293], ["Si", 0.0, 0.0, 0.2928], ["Si", 0.3, 0.1, 0.2928], ["Si", 0.2, 0.4, 0.2928], ["Si", 0.5, 0.5, 0.2928], ["Si", 0.4, 0.8, 0.2928], ["Si", 0.7, 0.9, 0.2928], ["Si", 0.6, 0.2, 0.2928], ["Si", 0.9, 0.3, 0.2928], ["Si", 0.8, 0.6, 0.2928], ["Si", 0.1, 0.7, 0.2928], ["C", 0.25, 0.25, 0.2562], ["C", 0.35, 0.95, 0.2562], ["C", 0.45, 0.65, 0.2562], ["C", 0.55, 0.35, 0.2562], ["C", 0.65, 0.05, 0.2562], ["C", 0.75, 0.75, 0.2562], ["C", 0.85, 0.45, 0.2562], ["C", 0.95, 0.15, 0.2562], ["C", 0.05, 0.85, 0.2562], ["C", 0.15, 0.55, 0.2562], ["Si", 0.1, 0.2, 0.2196], ["Si", 0.2, 0.9, 0.2196], ["Si", 0.3, 0.6, 0.2196], ["Si", 0.4, 0.3, 0.2196], ["Si", 0.5, 1.0, 0.2196], ["Si", 0.6, 0.7, 0.2196], ["Si", 0.7, 0.4, 0.2196], ["Si", 0.8, 0.1, 0.2196], ["Si", 0.9, 0.8, 0.2196], ["Si", 1.0, 0.5, 0.2196], ["C", 0.15, 0.05, 0.183], ["C", 0.45, 0.15, 0.183], ["C", 0.35, 0.45, 0.183], ["C", 0.65, 0.55, 0.183], ["C", 0.55, 0.85, 0.183], ["C", 0.85, 0.95, 0.183], ["C", 0.75, 0.25, 0.183], ["C", 0.05, 0.35, 0.183], ["C", 0.95, 0.65, 0.183], ["C", 0.25, 0.75, 0.183], ["Si", 0.0, 0.0, 0.1464], ["Si", 0.3, 0.1, 0.1464], ["Si", 0.2, 0.4, 0.1464], ["Si", 0.5, 0.5, 0.1464], ["Si", 0.4, 0.8, 0.1464], ["Si", 0.7, 0.9, 0.1464], ["Si", 0.6, 0.2, 0.1464], ["Si", 0.9, 0.3, 0.1464], ["Si", 0.8, 0.6, 0.1464], ["Si", 0.1, 0.7, 0.1464], ["C", 0.25, 0.25, 0.1098], ["C", 0.35, 0.95, 0.1098], ["C", 0.45, 0.65, 0.1098], ["C", 0.55, 0.35, 0.1098], ["C", 0.65, 0.05, 0.1098], ["C", 0.75, 0.75, 0.1098], ["C", 0.85, 0.45, 0.1098], ["C", 0.95, 0.15, 0.1098], ["C", 0.05, 0.85, 0.1098], ["C", 0.15, 0.55, 0.1098], ["Si", 0.0988, 0.2027, 0.0738], ["Si", 0.2003, 0.9035, 0.0729], ["Si", 0.3034, 0.603, 0.072], ["Si", 0.3999, 0.3004, 0.0737], ["Si", 0.4988, 0.9994, 0.0738], ["Si", 0.5954, 0.6974, 0.0712], ["Si", 0.6982, 0.3989, 0.0725], ["Si", 0.8012, 0.098, 0.074], ["Si", 0.8996, 0.7998, 0.0735], ["Si", 0.9988, 0.5018, 0.0738], ["C", 0.149, 0.0553, 0.0365], ["C", 0.4479, 0.1475, 0.0371], ["C", 0.3513, 0.4502, 0.0365], ["C", 0.6422, 0.5457, 0.0324], ["C", 0.5461, 0.8523, 0.0353], ["C", 0.8498, 0.9486, 0.0369], ["C", 0.752, 0.2456, 0.0377], ["C", 0.0476, 0.3528, 0.0377], ["C", 0.9485, 0.6509, 0.0367], ["C", 0.253, 0.7572, 0.0338], ["Si", 0.9981, 0.003, 0.0014], ["Si", 0.2919, 0.1219, 0.0003], ["Si", 0.1948, 0.4101, 0.0029], ["Si", 0.4978, 0.4646, 0.9942], ["Si", 0.3953, 0.8287, 0.9962], ["Si", 0.7018, 0.8935, 0.001], ["Si", 0.6061, 0.1822, 0.003], ["Si", 0.8996, 0.2996, 0.0016], ["Si", 0.7993, 0.5969, 0.0005], ["Si", 0.097, 0.7057, 0.001], ["O", 0.5628, 0.3183, 0.9752], ["O", 0.6996, 0.7346, 0.6959], ["O", 0.4579, 0.2211, 0.7166], ["Al", 0.0091, 0.8352, 0.5991], ["Ti", 0.4788, 0.8575, 0.5353], ["Ti", 0.2814, 0.3359, 0.616], ["O", 0.9679, 0.5497, 0.6936], ["O", 0.8572, 0.7071, 0.759], ["Al", 0.3139, 0.9394, 0.9039], ["Al", 0.2398, 0.055, 0.586], ["Ti", 0.7713, 0.9699, 0.5498], ["O", 0.0507, 0.6643, 0.5826], ["O", 0.3452, 0.1418, 0.6285], ["O", 0.4465, 0.4005, 0.6317], ["O", 0.5755, 0.6454, 0.625], ["O", 0.4408, 0.7625, 0.95], ["O", 0.57, 0.2126, 0.8099], ["O", 0.2247, 0.7415, 0.4638], ["O", 0.6251, 0.8943, 0.5842], ["Ti", 0.8986, 0.7807, 0.697], ["Ti", 0.3561, 0.6309, 0.7785], ["O", 0.6799, 0.4382, 0.867], ["N", 0.647, 0.5605, 0.4697], ["Al", 0.7877, 0.1058, 0.6981], ["Al", 0.9327, 0.393, 0.6624], ["Al", 0.8856, 0.5675, 0.5832], ["O", 0.4336, 0.8752, 0.6554], ["O", 0.4258, 0.5066, 0.9466], ["O", 0.8668, 0.8114, 0.6359], ["O", 0.29, 0.5817, 0.725], ["N", 0.4586, 0.9648, 0.8644], ["O", 0.1006, 0.7732, 0.6937], ["Ti", 0.6032, 0.5749, 0.5351], ["Ti", 0.5348, 0.8447, 0.8254], ["Al", 0.6972, 0.6104, 0.7426], ["O", 0.4403, 0.149, 0.4638], ["O", 0.9312, 0.2707, 0.4959], ["N", 0.2458, 0.2691, 0.9716], ["Ti", 0.6133, 0.8116, 0.6432], ["Al", 0.3826, 0.6442, 0.9059], ["O", 0.3405, 0.9689, 0.5481], ["O", 0.7619, 0.6554, 0.5515], ["O", 0.1661, 0.2108, 0.5706], ["O", 0.1547, 0.0526, 0.4637], ["N", 0.708, 0.9354, 0.8066], ["Ti", 0.3006, 0.3389, 0.9118], ["O", 0.6322, 0.0373, 0.6726], ["O", 0.1611, 0.0056, 0.8761], ["O", 0.6682, 0.9192, 0.4989], ["Ti", 0.5674, 0.321, 0.7523], ["O", 0.0481, 0.8547, 0.9758], ["O", 0.1937, 0.6372, 0.8112], ["O", 0.9478, 0.1508, 0.9763], ["O", 0.876, 0.9533, 0.72], ["O", 0.9365, 0.4045, 0.563], ["O", 0.9492, 0.9326, 0.5555], ["Al", 0.5827, 0.5327, 0.8265], ["O", 0.9479, 0.7925, 0.8463], ["O", 0.8862, 0.2276, 0.6718], ["N", 0.0759, 0.9573, 0.7936], ["O", 0.7225, 0.465, 0.7847], ["Ti", 0.8254, 0.3894, 0.8352], ["O", 0.1341, 0.3995, 0.6531], ["O", 0.5661, 0.6738, 0.78], ["Al", 0.7941, 0.3033, 0.5374], ["O", 0.6446, 0.4025, 0.5494], ["O", 0.6527, 0.0398, 0.9755], ["O", 0.229, 0.4522, 0.5685], ["Ti", 0.0823, 0.1576, 0.8293], ["Ti", 0.4443, 0.0719, 0.6773], ["O", 0.2911, 0.1247, 0.8015], ["O", 0.2851, 0.9866, 0.7089], ["O", 0.9648, 0.4982, 0.855], ["O", 0.1461, 0.557, 0.9762], ["Al", 0.2501, 0.8485, 0.6652], ["O", 0.7521, 0.747, 0.9756], ["O", 0.7137, 0.2468, 0.4662], ["O", 0.4195, 0.228, 0.8897], ["O", 0.7955, 0.4799, 0.631], ["O", 0.2858, 0.5029, 0.8794], ["O", 0.9462, 0.6501, 0.4647], ["O", 0.136, 0.4002, 0.4837], ["O", 0.6197, 0.4666, 0.7078], ["Al", 0.0914, 0.3444, 0.5367], ["O", 0.1563, 0.9262, 0.619], ["O", 0.1046, 0.3283, 0.7959], ["O", 0.3321, 0.9826, 0.9679], ["O", 0.2505, 0.7713, 0.8926], ["Al", 0.2515, 0.9803, 0.7679], ["O", 0.5061, 0.6708, 0.8602], ["Ti", 0.1548, 0.5815, 0.683], ["Al", 0.4312, 0.1368, 0.839], ["Al", 0.2561, 0.6293, 0.5781], ["O", 0.7561, 0.1451, 0.56], ["O", 0.8774, 0.9614, 0.4643], ["Al", 0.7289, 0.1222, 0.8023], ["O", 0.3604, 0.8369, 0.7865], ["O", 0.4443, 0.455, 0.7931], ["O", 0.4697, 0.8371, 0.4731], ["O", 0.7209, 0.1942, 0.7457], ["O", 0.3757, 0.4581, 0.4639], ["O", 0.8513, 0.4477, 0.9761], ["O", 0.2593, 0.6689, 0.6374], ["Al", 0.6095, 0.482, 0.6473], ["Ti", 0.1243, 0.8315, 0.8438], ["N", 0.4232, 0.6786, 0.5492], ["Ti", 0.8818, 0.8668, 0.792], ["Ti", 0.136, 0.4577, 0.8376], ["N", 0.8833, 0.196, 0.8305], ["O", 0.1485, 0.2859, 0.8764]]}, "structure_after_r2scan": {"lattice_angstrom": [[8.708, 4.354, 0.0], [-4.354, 8.708, 0.0], [0.0, 0.0, 29.746]], "sites_fractional": [["Si", 0.0166, 0.0067, 0.436], ["Si", 0.3, 0.0992, 0.4366], ["Si", 0.2323, 0.4012, 0.4435], ["Si", 0.5155, 0.5077, 0.438], ["Si", 0.3721, 0.7937, 0.4379], ["Si", 0.7268, 0.9079, 0.4446], ["Si", 0.583, 0.1952, 0.4354], ["Si", 0.8663, 0.2944, 0.4409], ["Si", 0.802, 0.5997, 0.4401], ["Si", 0.0912, 0.6956, 0.4365], ["C", 0.2528, 0.2528, 0.4028], ["C", 0.3448, 0.9477, 0.4012], ["C", 0.45, 0.6533, 0.4024], ["C", 0.5496, 0.3517, 0.401], ["C", 0.6489, 0.0423, 0.4044], ["C", 0.7515, 0.7548, 0.4055], ["C", 0.8456, 0.4483, 0.4031], ["C", 0.9492, 0.1559, 0.4037], ["C", 0.0501, 0.8505, 0.4012], ["C", 0.1509, 0.5418, 0.4048], ["Si", 0.1002, 0.2049, 0.3668], ["Si", 0.1986, 0.8996, 0.3646], ["Si", 0.2999, 0.5978, 0.3665], ["Si", 0.3999, 0.3016, 0.3653], ["Si", 0.4992, 0.9949, 0.3666], ["Si", 0.6002, 0.7044, 0.3672], ["Si", 0.6993, 0.4, 0.3654], ["Si", 0.7995, 0.0991, 0.3665], ["Si", 0.8989, 0.801, 0.3661], ["Si", 0.9998, 0.4954, 0.3674], ["C", 0.15, 0.05, 0.3293], ["C", 0.45, 0.15, 0.3293], ["C", 0.35, 0.45, 0.3293], ["C", 0.65, 0.55, 0.3293], ["C", 0.55, 0.85, 0.3293], ["C", 0.85, 0.95, 0.3293], ["C", 0.75, 0.25, 0.3293], ["C", 0.05, 0.35, 0.3293], ["C", 0.95, 0.65, 0.3293], ["C", 0.25, 0.75, 0.3293], ["Si", 0.0, 0.0, 0.2928], ["Si", 0.3, 0.1, 0.2928], ["Si", 0.2, 0.4, 0.2928], ["Si", 0.5, 0.5, 0.2928], ["Si", 0.4, 0.8, 0.2928], ["Si", 0.7, 0.9, 0.2928], ["Si", 0.6, 0.2, 0.2928], ["Si", 0.9, 0.3, 0.2928], ["Si", 0.8, 0.6, 0.2928], ["Si", 0.1, 0.7, 0.2928], ["C", 0.25, 0.25, 0.2562], ["C", 0.35, 0.95, 0.2562], ["C", 0.45, 0.65, 0.2562], ["C", 0.55, 0.35, 0.2562], ["C", 0.65, 0.05, 0.2562], ["C", 0.75, 0.75, 0.2562], ["C", 0.85, 0.45, 0.2562], ["C", 0.95, 0.15, 0.2562], ["C", 0.05, 0.85, 0.2562], ["C", 0.15, 0.55, 0.2562], ["Si", 0.1, 0.2, 0.2196], ["Si", 0.2, 0.9, 0.2196], ["Si", 0.3, 0.6, 0.2196], ["Si", 0.4, 0.3, 0.2196], ["Si", 0.5, 1.0, 0.2196], ["Si", 0.6, 0.7, 0.2196], ["Si", 0.7, 0.4, 0.2196], ["Si", 0.8, 0.1, 0.2196], ["Si", 0.9, 0.8, 0.2196], ["Si", 1.0, 0.5, 0.2196], ["C", 0.15, 0.05, 0.183], ["C", 0.45, 0.15, 0.183], ["C", 0.35, 0.45, 0.183], ["C", 0.65, 0.55, 0.183], ["C", 0.55, 0.85, 0.183], ["C", 0.85, 0.95, 0.183], ["C", 0.75, 0.25, 0.183], ["C", 0.05, 0.35, 0.183], ["C", 0.95, 0.65, 0.183], ["C", 0.25, 0.75, 0.183], ["Si", 0.0, 0.0, 0.1464], ["Si", 0.3, 0.1, 0.1464], ["Si", 0.2, 0.4, 0.1464], ["Si", 0.5, 0.5, 0.1464], ["Si", 0.4, 0.8, 0.1464], ["Si", 0.7, 0.9, 0.1464], ["Si", 0.6, 0.2, 0.1464], ["Si", 0.9, 0.3, 0.1464], ["Si", 0.8, 0.6, 0.1464], ["Si", 0.1, 0.7, 0.1464], ["C", 0.25, 0.25, 0.1098], ["C", 0.35, 0.95, 0.1098], ["C", 0.45, 0.65, 0.1098], ["C", 0.55, 0.35, 0.1098], ["C", 0.65, 0.05, 0.1098], ["C", 0.75, 0.75, 0.1098], ["C", 0.85, 0.45, 0.1098], ["C", 0.95, 0.15, 0.1098], ["C", 0.05, 0.85, 0.1098], ["C", 0.15, 0.55, 0.1098], ["Si", 0.0992, 0.2023, 0.0735], ["Si", 0.201, 0.9033, 0.0727], ["Si", 0.3037, 0.6023, 0.0722], ["Si", 0.4003, 0.3, 0.0739], ["Si", 0.4991, 0.9992, 0.074], ["Si", 0.597, 0.697, 0.0719], ["Si", 0.6997, 0.3976, 0.0728], ["Si", 0.802, 0.0976, 0.0738], ["Si", 0.9003, 0.7993, 0.0733], ["Si", 0.9997, 0.501, 0.0734], ["C", 0.15, 0.0551, 0.0362], ["C", 0.4495, 0.1476, 0.0378], ["C", 0.3525, 0.4502, 0.037], ["C", 0.6456, 0.5453, 0.0337], ["C", 0.5482, 0.8505, 0.0357], ["C", 0.8515, 0.9482, 0.0367], ["C", 0.7533, 0.2452, 0.0377], ["C", 0.0494, 0.3522, 0.0371], ["C", 0.9502, 0.6505, 0.0365], ["C", 0.2553, 0.7562, 0.0336], ["Si", 1.0, 0.0026, 0.001], ["Si", 0.2951, 0.1219, 0.001], ["Si", 0.1977, 0.4095, 0.0022], ["Si", 0.5036, 0.4657, 0.9974], ["Si", 0.3989, 0.829, 0.9973], ["Si", 0.7032, 0.8932, 0.0013], ["Si", 0.607, 0.1817, 0.0036], ["Si", 0.9007, 0.2989, 0.0015], ["Si", 0.8008, 0.5962, 0.0006], ["Si", 0.0991, 0.7049, 0.0009], ["O", 0.5624, 0.3187, 0.9763], ["O", 0.7619, 0.721, 0.6984], ["O", 0.5179, 0.2084, 0.7214], ["Al", 0.0634, 0.8261, 0.601], ["Ti", 0.5217, 0.8477, 0.5363], ["Ti", 0.3489, 0.327, 0.6236], ["O", 0.029, 0.5407, 0.6983], ["O", 0.9157, 0.6943, 0.763], ["Al", 0.3614, 0.9188, 0.9082], ["Al", 0.3007, 0.0478, 0.5948], ["Ti", 0.8261, 0.9569, 0.5422], ["O", 0.1082, 0.6534, 0.5848], ["O", 0.4066, 0.1345, 0.6363], ["O", 0.5119, 0.3943, 0.6376], ["O", 0.6431, 0.6374, 0.6259], ["O", 0.4437, 0.7768, 0.9474], ["O", 0.6212, 0.2011, 0.8149], ["O", 0.2289, 0.7427, 0.4639], ["O", 0.6909, 0.8855, 0.5838], ["Ti", 0.9579, 0.7671, 0.7008], ["Ti", 0.4203, 0.6161, 0.7779], ["O", 0.7367, 0.4314, 0.8711], ["N", 0.6567, 0.5558, 0.4713], ["Al", 0.8487, 0.0947, 0.7035], ["Al", 0.9954, 0.3839, 0.6676], ["Al", 0.9456, 0.5523, 0.585], ["O", 0.4956, 0.8657, 0.657], ["O", 0.4417, 0.5167, 0.9497], ["O", 0.9274, 0.8016, 0.6399], ["O", 0.3734, 0.5713, 0.722], ["N", 0.5045, 0.951, 0.8679], ["O", 0.1635, 0.762, 0.6992], ["Ti", 0.6537, 0.5636, 0.5385], ["Ti", 0.5849, 0.8333, 0.8287], ["Al", 0.7591, 0.598, 0.7461], ["O", 0.4426, 0.1485, 0.463], ["O", 0.9262, 0.339, 0.488], ["N", 0.2548, 0.2693, 0.9713], ["Ti", 0.6793, 0.806, 0.6431], ["Al", 0.4161, 0.6358, 0.9043], ["O", 0.4004, 0.9667, 0.5565], ["O", 0.8203, 0.6338, 0.552], ["O", 0.2286, 0.2031, 0.5801], ["O", 0.1575, 0.0512, 0.4633], ["N", 0.7507, 0.9263, 0.8069], ["Ti", 0.3372, 0.3307, 0.9137], ["O", 0.6959, 0.0236, 0.677], ["O", 0.202, 0.0038, 0.8854], ["O", 0.6906, 0.8836, 0.4989], ["Ti", 0.6263, 0.3114, 0.7564], ["O", 0.0507, 0.8537, 0.9754], ["O", 0.2528, 0.5998, 0.8024], ["O", 0.9495, 0.1506, 0.976], ["O", 0.935, 0.941, 0.7251], ["O", 0.9998, 0.386, 0.5669], ["O", 0.9973, 0.9099, 0.5553], ["Al", 0.64, 0.5231, 0.8303], ["O", 0.9705, 0.7995, 0.8525], ["O", 0.9463, 0.219, 0.6775], ["N", 0.1268, 0.9429, 0.7986], ["O", 0.784, 0.4505, 0.7885], ["Ti", 0.8815, 0.3797, 0.839], ["O", 0.1968, 0.3917, 0.6583], ["O", 0.6329, 0.6606, 0.7854], ["Al", 0.8473, 0.3061, 0.5393], ["O", 0.6937, 0.3923, 0.5551], ["O", 0.6527, 0.0391, 0.976], ["O", 0.2956, 0.4435, 0.5742], ["Ti", 0.1298, 0.1536, 0.8305], ["Ti", 0.5078, 0.0559, 0.6836], ["O", 0.3424, 0.1061, 0.8058], ["O", 0.347, 0.9695, 0.7138], ["O", 0.0205, 0.4969, 0.8531], ["O", 0.1493, 0.5573, 0.976], ["Al", 0.3107, 0.8377, 0.6688], ["O", 0.7513, 0.7457, 0.9759], ["O", 0.7188, 0.2355, 0.4636], ["O", 0.4577, 0.2178, 0.8933], ["O", 0.8612, 0.4698, 0.6343], ["O", 0.3316, 0.4894, 0.878], ["O", 0.95, 0.6501, 0.4637], ["O", 0.1761, 0.3419, 0.4899], ["O", 0.6845, 0.4557, 0.7113], ["Al", 0.1663, 0.3394, 0.5469], ["O", 0.2095, 0.9166, 0.6236], ["O", 0.1533, 0.3099, 0.7941], ["O", 0.3417, 0.9821, 0.9704], ["O", 0.2869, 0.757, 0.8857], ["Al", 0.3058, 0.9599, 0.7728], ["O", 0.5528, 0.6574, 0.8635], ["Ti", 0.2176, 0.574, 0.6879], ["Al", 0.4809, 0.125, 0.8433], ["Al", 0.3114, 0.622, 0.5822], ["O", 0.8243, 0.1334, 0.5514], ["O", 0.8825, 0.9655, 0.4666], ["Al", 0.778, 0.1122, 0.8071], ["O", 0.4229, 0.8196, 0.7872], ["O", 0.5088, 0.4405, 0.7948], ["O", 0.4692, 0.8475, 0.4761], ["O", 0.7786, 0.1826, 0.7508], ["O", 0.3777, 0.4627, 0.4645], ["O", 0.8519, 0.4473, 0.9763], ["O", 0.3147, 0.6617, 0.6407], ["Al", 0.6764, 0.4771, 0.651], ["Ti", 0.1461, 0.8489, 0.8548], ["N", 0.4745, 0.6699, 0.5525], ["Ti", 0.9269, 0.8571, 0.7944], ["Ti", 0.1879, 0.4465, 0.8344], ["N", 0.9335, 0.1838, 0.8348], ["O", 0.192, 0.2783, 0.8759]]}, "definitions": "The barrier for holes is the channel's valence edge less the insulator's, and that for electrons is the insulator's conduction edge less the channel's. By our own rule, the glass's valence edge passes over one filled level for every 20 anions, which in oxides usually puts it 0.2 to 0.7 eV under the highest, and with nitrogen can put it further. Its conduction edge passes over up to as many empty levels that are spread over fewer than ten atoms.", "run_times": ["r²SCAN and HSE06 on the channel's crystal in our DFT code (8 atoms): 9 s on 16 vCPUs (AMD EPYC).", "melt, quench and vibrations of the glass with PET-MAD, 6 runs (112 atoms): 2,227 to 2,305 s each on 4 vCPUs (AMD EPYC).", "r²SCAN relaxation of the glass in our DFT code, 6 runs (112 atoms): 220 to 938 s each on 16 vCPUs (AMD EPYC).", "levels of the glass in our DFT code, once with HSE06 and twice with dielectric-dependent PBE0, 6 runs (112 atoms): 280 to 652 s each on 16 vCPUs (AMD EPYC).", "melt and quench of the insulator on the channel with PET-MAD, 10 runs (240 atoms): 618 to 1,605 s each on 16 vCPUs (AMD EPYC, Intel Xeon).", "r²SCAN relaxation of the stack in our DFT code, 10 runs (240 atoms): 84 to 164 s each on 16 vCPUs (AMD EPYC, Intel Xeon)."]}